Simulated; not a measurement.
{"film": "amorphous InGaZnO₄", "defect": "one H in an oxygen vacancy", "method": "Plane-wave PAW DFT in VASP 6.6.1, with the potentials In_d, Ga_d_GW, Zn, O and H, at 450 eV, in a periodic amorphous cell of about 72 metal atoms, made self-consistent at the one k-point (¼, ¼, ¼). Each run begins with a rough one in PBEsol, which in a charged cell gives a BRMIX warning, as it starts from neutral atoms. Every run is a single point at a structure that r²SCAN relaxed in our DFT code, in a cell that a learned potential had quenched. A defect's structure is a minimum from a search about one site. It needn't be the lowest there, nor its charge the stable one. The cell has one defect for about 100 O, and a uniform background cancels any charge. Its O are matched to the perfect film's by the least movement, which also names any vacant site, and a distance from the defect is from the nearest of that site and its H. r²SCAN and LAK are meta-GGAs, and HSE06 is a screened hybrid. A quadrupole coupling, as NMR sees it, is C_Q = eQV_zz/h, where V_zz is the largest principal value in size of the electric field gradient at the nucleus, with the atoms at rest and no spin. η is that tensor's asymmetry, from 0 to 1, and near 1 the sign of C_Q means little. Q is 2.85783 for ²H, −25.58 for ¹⁷O, 772 for ¹¹⁵In, 107 for ⁷¹Ga and 122 for ⁶⁷Zn, in mb (Pyykkö, Mol. Phys. 116, 1328, 2018), the last good to 8%. The cores are frozen, so their polarisation is left out. The atoms described are any H, any hydroxyl's O, the nearest metal to any H on metal and, where electrons are trapped, the nearby metal or pair of metals whose spheres gain most s electrons in r²SCAN. Beside an H, those must also match the metals that hold the electrons in our DFT code. If that leaves no O or no metal, the most changed one is added, which is that within 4 Å whose 1s level the defect moves most, up or down. In, Ga and Zn count as bonded to O within 2.65, 2.35 and 2.5 Å, and to H within 2.45, 2.2 and 2.25, and H to O within 1.3.", "film's_making": "The film is modelled by 8 cubic, periodic and stoichiometric cells of 168 atoms, with no surface and no hydrogen of their own. A learned potential cooled each from a melt, at 10 K/ps from 1,900 to 700 K, at no pressure. r²SCAN relaxed the cells to zero pressure, though a cube keeps a shear stress of about 1 GPa, and aged them: it put a vacancy (neutral, and +2) or a proton at each O, or a hydride beside each metal atom, relaxed, undid that and relaxed again, and kept any form that was over 0.04 eV lower with no O–O or metal–metal bond. A wider search can still find lower ones. A sputtered or ALD film isn't made so, and its structure may differ.", "known_errors": "Against PySCF's r²SCAN with all electrons in 11 small molecules, the gradients at In, Ga and Zn were on average 10 to 12% too small with the usual potentials, and 2 to 4% with semicore ones, which free the next s and p shells. With either they were about 4% too small at O, and 3% too large at H. In four cells of amorphous InGaZnO₄, semicore potentials raised In's by 10%, Ga's by 9% and Zn's by 4%. No value here is corrected for that. In five defects' cells with the usual potentials, a cutoff of 600 eV or four k-points moved an element's in r²SCAN by under 1% on average. No larger cell was tried, and no second code has repeated a film.", "lab_check": "Against seven measured couplings of Zn, Ga and O in crystalline oxides and hydroxides, r²SCAN's median miss was 20%, which misses our bar of 15%, LAK's 20% and HSE06's 18%. r²SCAN's were 20 to 26% too small at three Ga, 43% at the one Zn, and up to 17% too large at three O. With semicore potentials, which we tried afterwards, its median miss was 18%. We found none at In or H, or in a film.", "series": "Quadrupole couplings: single H atoms in oxygen vacancies in amorphous InGaZnO₄", "cell": {"name": "cell 6, site 119", "atoms_with_no_defect": "In24 Ga24 Zn24 O96", "side_Å": 12.75, "film's_density_g/cm³": 5.84}, "charge": "−1", "hydrogen_is": "H on metal", "metals_about_the_vacant_site_in_the_perfect_film": "In3Zn", "atoms_within_4_Å_of_the_defect_or_described_below,_by_their_numbers_in_this_cell,_xyz_in_Å": "the vacant site: -0.71 0.41 0.52; H 167: 0.00 0.00 0.00; Zn 52: -0.82 0.21 2.20; In 3: -0.91 -1.13 -1.12; In 14: -2.33 1.60 0.58; In 1: 1.03 1.86 0.28; O 127: 1.52 1.10 -1.61; O 147: -0.72 2.72 -0.50; O 105: 0.62 -2.42 -0.51; O 142: 1.03 1.28 2.26; O 166: -2.19 0.57 -1.66; Ga 25: 1.34 -2.00 1.13; O 87: 2.50 -0.62 1.03; Zn 68: -0.51 1.62 -2.24; O 74: 0.05 -1.59 2.48; O 102: -2.34 -2.08 0.43; O 84: -0.23 -0.25 -3.11; O 126: -4.12 0.53 0.12; Zn 58: 1.69 -0.26 -3.07; Zn 61: -1.63 -2.59 2.19; O 91: -2.46 3.07 2.24; O 106: -1.68 0.47 4.03; Ga 47: 2.70 0.41 2.70; O 151: -1.90 -2.63 -2.28; Ga 29: -3.92 -0.08 -1.81", "about_this_form": ["In r²SCAN this form's highest filled level lies over the conduction edge or within 0.3 eV of it, so in a larger cell the band may take its electrons.", "Its H is bonded as at charge +1, and metals nearby trap the two further electrons. Except in Ga-rich films with no In, such forms nearly always lie over their site's form at +1 in HSE06, even with the Fermi level at the conduction edge."], "nuclei": [{"nucleus": "²H of atom 167", "is": "an H on metal", "neighbours_(and_how_many_O_each_metal_has)": "In at 1.83 Å (5 O), In at 2.15 Å (5 O); nearest O at 2.47 and 2.55 Å", "C_Q_MHz": {"r²SCAN": 0.054, "LAK": 0.056, "HSE06": 0.056}, "η": {"r²SCAN": 0.22, "LAK": 0.24, "HSE06": 0.23}}, {"nucleus": "¹⁷O of atom 91", "is": "the most changed O within 4 Å", "neighbours_(and_how_many_O_each_metal_has)": "Ga at 1.85 Å (4 O), Zn at 2.04 Å (5 O), In at 2.22 Å (5 O), Zn at 2.37 Å (5 O)", "from_the_defect_Å": 3.62, "in_the_perfect_film": "Ga at 1.84 Å (4 O), Zn at 2.06 Å (5 O), In at 2.12 Å (6 O)", "moved_from_there_Å": 0.4, "in_the_perfect_film_in_r²SCAN": {"C_Q_MHz": 3.96, "η": 0.82}, "C_Q_MHz": {"r²SCAN": 3.31, "LAK": 3.28, "HSE06": 3.57}, "η": {"r²SCAN": 0.85, "LAK": 0.82, "HSE06": 0.85}}, {"nucleus": "¹¹⁵In of atom 3", "is": "the nearest metal to an H on metal", "neighbours": "O at 2.09, 2.14, 2.20, 2.28 and 2.31 Å; H at 1.83 Å; nearest metal Zn at 3.00 Å", "from_the_defect_Å": 1.83, "in_the_perfect_film": "O at 2.07, 2.16, 2.16, 2.23, 2.27 and 2.28 Å; nearest metal Zn at 3.02 Å", "moved_from_there_Å": 0.14, "in_the_perfect_film_in_r²SCAN": {"C_Q_MHz": 180, "η": 0.43}, "C_Q_MHz": {"r²SCAN": 283, "LAK": 281, "HSE06": 295}, "η": {"r²SCAN": 0.37, "LAK": 0.38, "HSE06": 0.36}}, {"nucleus": "¹¹⁵In of atom 14", "is": "a metal with a share of the trapped electrons", "neighbours": "O at 2.14, 2.22, 2.24, 2.41 and 2.47 Å; nearest metal Zn at 2.61 Å", "from_the_defect_Å": 2.01, "in_the_perfect_film": "O at 2.09, 2.12, 2.13, 2.16, 2.23 and 2.34 Å; nearest metal Ga at 3.05 Å", "moved_from_there_Å": 0.41, "s_electrons_gained_in_r²SCAN": 0.14, "in_the_perfect_film_in_r²SCAN": {"C_Q_MHz": -182, "η": 0.56}, "C_Q_MHz": {"r²SCAN": 198, "LAK": 205, "HSE06": 212}, "η": {"r²SCAN": 0.95, "LAK": 0.97, "HSE06": 0.99}}, {"nucleus": "⁶⁷Zn of atom 52", "is": "a metal with a share of the trapped electrons", "neighbours": "O at 2.02, 2.04 and 2.13 Å; nearest metal In at 2.61 Å", "from_the_defect_Å": 1.7, "in_the_perfect_film": "O at 1.90, 1.91, 1.96 and 2.01 Å; nearest metal Ga at 2.93 Å", "moved_from_there_Å": 0.43, "s_electrons_gained_in_r²SCAN": 0.08, "in_the_perfect_film_in_r²SCAN": {"C_Q_MHz": -20.4, "η": 0.72}, "C_Q_MHz": {"r²SCAN": 18.2, "LAK": -19.5, "HSE06": -19.9}, "η": {"r²SCAN": 0.99, "LAK": 0.95, "HSE06": 0.93}}], "other_atoms_within_4_Å": {"columns": "the atom (and its neighbours), its distance from the defect in Å, C_Q in MHz in the perfect film in r²SCAN, the same here in r²SCAN, LAK and HSE06, and η here in r²SCAN", "rows": ["In 1 (5 O and 1 H, was 6 O) 2.15 168 219 219 231 0.79", "O 127 (InGaZn2) 2.47 3.50 3.91 3.59 4.10 0.32", "O 147 (In3Zn) 2.53 1.86 -1.79 1.67 2.03 0.97", "O 105 (In2Ga) 2.55 4.23 3.90 3.45 4.21 0.09", "O 142 (InGa2Zn) 2.61 1.11 1.00 0.93 0.99 0.84", "O 166 (In2GaZn) 2.64 -3.56 3.60 3.50 3.69 0.89", "Ga 25 (4 O) 2.66 -18.4 -18.0 -18.0 -18.5 0.55", "O 87 (InGa2) 2.78 4.33 4.11 3.89 4.22 0.53", "Zn 68 (5 O) 2.81 18.7 25.0 25.6 25.1 0.40", "O 74 (GaZn3) 2.90 1.91 2.23 2.14 2.29 0.75", "O 102 (In2GaZn) 2.97 1.52 1.67 1.59 1.80 0.22", "O 84 (In2Zn2) 3.13 -2.74 -3.03 -2.79 -3.19 0.47", "O 126 (In2Ga2) 3.44 2.67 2.33 2.22 2.36 0.87", "Zn 58 (4 O) 3.52 47.5 48.1 49.3 48.4 0.11", "Zn 61 (4 O) 3.56 -14.9 -12.7 -13.1 -13.2 0.48", "O 106 (InGaZn2, was GaZn2) 3.64 2.75 1.41 1.35 -1.45 0.91", "Ga 47 (5 O) 3.85 -8.2 -7.5 -7.7 -7.8 0.39", "O 151 (InGa2) 3.97 3.89 3.84 3.57 4.02 0.64", "Ga 29 (5 O) 3.99 13.8 11.3 11.7 11.8 0.82"]}, "run_times": ["r²SCAN ground state, with core levels and field gradients, in VASP, 2 runs (168 atoms): 497 to 647 s each on 16 vCPUs (AMD EPYC, Intel Xeon).", "LAK ground state, with core levels and field gradients, in VASP (168 atoms): 1,125 s on 16 vCPUs (AMD EPYC).", "HSE06 ground state, with core levels and field gradients, in VASP (168 atoms): 3,465 s on 16 vCPUs (AMD EPYC)."]}